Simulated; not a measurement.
{"formula": "La2RhBi4", "space_group": "P-4m2", "property": "optical response and colour of a metal", "method": {"name": "r²SCAN+rVV10", "program": "dft", "known_error": "In our tests on 21 metals, its reflectance near 633 nm missed the measured one by 4 percentage points in the median, but by 19 to 28 in copper, TiN and AuAl₂, and in an earlier test by 38 in VN."}, "notes": ["The spectrum is that of independent particles, without local fields or spin–orbit coupling. The free electrons' damping isn't calculated, but taken as 0.1 eV. The transitions between bands are smeared by 0.1 eV, and their lifetimes, which would smooth peaks and dips, are left out.", "A reflectance is a flat surface's at normal incidence, and the colour is that of its mirror reflection in daylight. They and ε are means over polarisations. The film is free-standing and has that mean ε, and the sunlight is AM1.5G. The sphere is far smaller than the wavelength, and a value for a range is a mean over photon energy. The dip is the lowest clear local minimum from 390 to 750 nm, and its place is only rough.", "r²SCAN+rVV10 misplaces the f levels of La, so the transitions from or to them are unreliable.", "The lowest plasmon is taken as the first energy at which ε₁ rises through zero with an ε₂ under 2, or under 5 if that zero is sharp. The strongest peak of energy loss can lie far higher. Over 8 eV ε₁ often grazes zero, so the plasmon can be many eV wide, and another zero could have counted. Its energy hasn't been tested against measurement."], "values": {"unscreened_plasma_energy_of_free_electrons_eV": 3.39, "least_unscreened_plasma_energy_over_polarisations_eV": 1.1, "polarisation_of_plasmon_and_onset": "across c", "lowest_plasmon_eV": 12.75, "interband_onset_eV": null, "reflectance_percent": {"450 nm": 37, "550 nm": 40, "633 nm": 59, "650 nm": 61}, "permittivity_at_633_nm": {"ε1": -4.6, "ε2": 7.7}, "dip_in_reflectance": {"wavelength_nm": 450, "reflectance_percent": 37}, "interband_ε2": {"0.5 eV": 104, "0.75 eV": 68, "1 eV": 36, "1.25 eV": 19, "1.5 eV": 13, "2 eV": 7.2, "3 eV": 11, "5 eV": 7.3}, "plasmonic_quality_−ε1/ε2_at_633_nm": 0.6, "colour_CIELAB": {"L*": 72, "a*": 10, "b*": 8, "C*": 13}, "sunlight_absorbed_by_an_opaque_piece_percent": 39, "daylight_through_a_10_nm_film_percent": 49, "width_of_hyperbolic_range_eV": 0.0, "absorption_of_a_small_sphere_in_water_um2_per_um3": {"400 to 700 nm": 23, "700 to 1350 nm": 5.0}, "mean_interband_ε2_from_800_to_2500_nm": 42}, "structure": {"cell": {"a": 4.63, "c": 9.824}, "sites": [["La", "2g", 0, 0.5, 0.2291], ["Rh", "1a", 0, 0, 0], ["Bi", "1c", 0.5, 0.5, 0.5], ["Bi", "1d", 0, 0, 0.5], ["Bi", "2g", 0, 0.5, 0.8638]], "relaxed_in": "r²SCAN+rVV10", "starting_structure": "a calculated one, made by putting other elements into a structure from the Materials Project or the Crystallography Open Database and relaxing it with the learned potential PET-OMat"}, "ground_state": {"method": "r²SCAN+rVV10", "program": "dft", "energy_above_hull_meV_per_atom": 80, "magnetic_order": "none"}, "notes_on_the_results": {"notes": ["The free electrons' plasma energy is 3.39 eV (4.1 across c and 1.1 along c). The plasmon is given for light polarised across c, where the crystal conducts best. That polarisation's ε₁ first rises through zero at 2.60 eV, but with an ε₂ of 7.8 that is too damped to count as a plasmon. The lowest zero that is sharp, or has little loss, is the plasmon at 12.75 eV.", "Up to 8 eV, the mean ε₂ of the transitions between bands has a local peak of 12 at 3.9 eV. For light polarised across c, the ε₂ of the transitions between bands is already over 1 at 0.3 eV, the lowest energy that is looked at, so no onset is given. A clear window, in which it stays under 1 just above the plasmon, is looked for only where the plasmon lies under 5 eV.", "At 633 nm, by axis, ε is −8.2 + 6.5i across c and 2.5 + 10i along c. Depending on the polarisation, it reflects 69% across c and 38% along c, a contrast of 30 points by the unrounded values.", "Between 0.5 and 5 eV, a small sphere of it in water absorbs with its most prominent peak at 2.16 eV, where its cross-section for each volume is 30 μm² per μm³ and ε is −3.8 + 6.0i for the polarisation that absorbs most. By 5 eV that cross-section has risen further, to 73. The sphere's plasmon needs ε₁ near −3.5 and a small ε₂.", "From 1.58 eV to 2.60 eV, ε₁ is negative for one polarisation and positive for another, and that is the widest of several such stretches. But to count as hyperbolic it has to be larger in size than ε₂ in both, and no such range is 0.05 eV wide. Within that stretch it comes nearest at 2.16 eV, where ε is −3.8 + 6.0i across c and 5.2 + 8.4i along c."]}, "run_times": {"this_property": ["r²SCAN+rVV10 single point with independent-particle optics (7 atoms, 294 k-points, 147-point k-mesh for the optics, 138 bands, k·p interpolation between the k-points): 1.8 min on 4 vCPUs (AMD EPYC)."]}}